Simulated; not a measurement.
{"formula": "LaTe3", "space_group": "Cmcm", "property": "sound speeds, the Debye temperature, and rough estimates of the thermal conductivity", "method": {"name": "Christoffel's equation for sound, starting from the crystal as relaxed in r²SCAN", "program": "VASP 6.6.1", "run_in": "r²SCAN", "by_quantity": ["Debye temperature, longitudinal speed of sound, transverse speed of sound: r²SCAN, from the elastic constants"], "in_general": "The elastic constants, from strained cells in the ground state's own method, give the speeds and the Debye temperature. Cahill's model gives the conductivity of a glass, and Slack's formula a rough one for the crystal, with no scattering calculated and the anharmonicity guessed from Poisson's ratio. In our test on 51 measured crystals, with r²SCAN's elastic constants, Slack's was typically off by a factor of 2.6, either way. The ground state's own program gives the stresses. Our own scripts fit the elastic constants to them, and apply the published formulas.", "caveats": ["r²SCAN has no long-range dispersion forces, so any speed that rests on contacts between neutral layers, chains or molecules is unsure."]}, "notes": ["r²SCAN has no long-range dispersion forces, so any speed that rests on contacts between neutral layers, chains or molecules is unsure."], "caution": "Some of these results are doubtful; see the notes after them.", "values": {"longitudinal_sound_speed_of_a_polycrystal_in_km/s": 2.95, "shear_sound_speed_of_a_polycrystal_in_km/s": 1.67, "Debye_mean_of_the_sound_speeds_in_km/s": 1.68, "highest_sound_speed_in_any_direction_in_km/s": 4.32, "lowest_sound_speed_in_any_direction_in_km/s": 1.12, "acoustic_impedance_of_a_polycrystal_in_MRayl": 19.2, "Debye_temperature_from_the_elastic_constants_in_K": 155, "least_lattice_thermal_conductivity_at_300_K_by_Cahill's_model_in_W/(m_K)": 0.33, "lattice_thermal_conductivity_at_300_K_by_Slack's_formula_in_W/(m_K)": null}, "structure": {"cell": {"a": 4.418, "b": 27.303, "c": 4.42}, "sites": [["La", "4c", 0, 0.1707, 0.25], ["Te", "4c", 0, 0.2948, 0.25], ["Te", "4c", 0, 0.5735, 0.25], ["Te", "4c", 0, 0.9266, 0.25]], "relaxed_in": "r²SCAN", "starting_structure": "a calculated one from the Materials Project"}, "notes_on_the_results": {"notes": ["Sound, from the elastic constants by VASP's r²SCAN: in a polycrystal 2.95 km/s lengthwise and 1.67 in shear, from a bulk modulus of 32.3 GPa, a shear modulus of 18.1 GPa and a density of 6.50 g/cm³. Its acoustic impedance is 19.2 MRayl.", "The three waves' speeds in km/s are 3.80, 2.70 and 1.12 along a; 2.17, 1.12 and 1.12 along b. Over all directions they range from 1.12 to 4.32.", "Debye temperature: 155 K, from a mean speed of 1.68 km/s, which is over the single crystal's directions and weights the slowest waves most.", "Cahill's model gives 0.33 W/(m K) at 300 K for the conductivity that its lattice would have as a glass, which is roughly the least that it could have.", "In r²SCAN it is a metal, whose electrons carry and scatter heat, so Slack's estimate is left out.", "A strain moves atoms by up to 0.12 Å, so a constant may depend on the strain's size."]}, "run_times": {"this_calculation": ["The learned potential PET-OMat, finite-difference Hessian to precondition DFT's relaxation, 7 runs (8 atoms): 7 to 11 s each on 4 vCPUs (Intel Xeon), summing to 60 s.", "VASP, r²SCAN relaxation in a fixed cell for the elastic constants, 7 runs (8 atoms, 15×15×15 k-mesh): from 30 min (3 steps) to 2.8 h (6 steps) on 32 vCPUs, summing to 11 h.", "VASP, r²SCAN single point for the elastic constants (8 atoms, 15×15×15 k-mesh): 20 min on 16 vCPUs (Intel Xeon).", "Together these used 362 vCPU-hours."]}}